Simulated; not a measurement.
{"formula": "NaFeS2", "space_group": "C2/m", "property": "band gap", "method": {"name": "HSE06, without phonons or spin–orbit coupling", "program": "dft", "known_error": "In our tests on 44 magnetic insulators of 3d metals, HSE06 missed the measured gap, mostly an edge of absorption, by 0.7 eV on average, and was usually too wide."}, "notes": ["HSE06's band edges were sought on its k-mesh, at points where the ground state's bands lie at or near their edges, and where its own levels pointed to a narrower gap. So a place that symmetry doesn't fix is usually taken from those bands, and is only rough.", "HSE06 can open a false gap in a magnetic chalcogenide, pnictide or intermetallic compound of V, Cr, Fe, Co or Ni that is really a metal, or make a real gap far too wide: in one of our tests three times the measured one.", "Coordinates of k are in the reciprocal axes of the conventional cell.", "The remaining notes are on the crystal's structure and ground state.", "Another structure of this formula, one from our own calculations in space group P-1, lies 21 meV per atom below the crystal.", "r²SCAN+rVV10 can choose the wrong magnetic order, or give one to a crystal that really has none."], "structure": {"cell": {"a": 11.972, "b": 5.321, "c": 6.045, "beta": 114.41}, "sites": [["Na", "4i", 0.1891, 0, 0.7576], ["Fe", "4g", 0, 0.2511, 0], ["S", "4i", 0.1394, 0, 0.2662], ["S", "4i", 0.4131, 0, 0.1781]], "relaxed_in": "r²SCAN+rVV10", "starting_structure": "a calculated one from the Materials Project"}, "values": {"band_gap_eV": 2.48, "gap_type": "indirect", "valence_top_at": "zone-boundary point k = (0.5, 0.5, 0)", "conduction_bottom_at": "zone-boundary point k = (1, 0, −0.5)", "least_direct_gap_eV": 2.65, "least_direct_gap_at": "near k = (0, 0.46, 0)"}, "ground_state": {"method": "r²SCAN+rVV10", "program": "dft", "energy_above_hull_meV_per_atom": 45, "band_gap_eV": 1.33, "magnetic_order": "antiferromagnetic"}, "notes_on_the_results": {"notes": ["The remaining notes are on the crystal's structure and ground state.", "The crystal's relaxation began in space group I222 with 8 atoms in the primitive cell, and didn't keep that symmetry."]}, "run_times": {"this_property": ["HSE06 single point with band energies (8 atoms, 48 k-points, bands at 6 k-points, spin-polarised): 47 s on 16 vCPUs (AMD EPYC)."]}}